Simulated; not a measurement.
{"formula": "K2CuBr2Cl2", "space_group": "Fmmm", "property": "relaxed structure and formation energy", "method": {"name": "r²SCAN+U+rVV10 (U = 3 eV on Cu)", "program": "dft", "known_error": "On oxides, oxysalts and halides of mono- and divalent Cu in our tests, each left out of the fit of its elements' energies, it missed measured formation enthalpies by 0.02 eV per atom on average. Its competing phases and elements may have used any of our builds. Put on one zero, their energies agreed within 0.13 meV per atom in nine of ten, but about one magnetic run in fifty ended in another state."}, "notes": ["A learned potential took the relaxation's first steps, and DFT finished it. No distortion of lower symmetry was looked for, except any that an order of spins or orbitals brings, so the crystal may be unstable against one.", "The hull is built from a list of measured and predicted phases of these elements, in the same method. Most of those were relaxed by a learned potential and then loosely by DFT, which in a few left the potential's cell as it was.", "The energies of the metals with a U, and of O₂, F₂ and Cl₂, each have a shift that is fitted to measured formation enthalpies.", "The formation energy is relative to bcc K, Cu's fitted energy, solid Br₂ and Cl₂'s fitted energy.", "Our list of phases has no other structure of this formula, so none was compared.", "A non-collinear magnetic order, of which none was calculated, may be lower.", "Its gap is called direct or indirect in the zone of the magnetic cell, which is twice as large as the crystal's primitive cell and folds its bands.", "In our tests on five chlorides and bromides, the gap in r²SCAN with a U was up to 1.5 eV too narrow.", "r²SCAN+U+rVV10 can choose the wrong magnetic order, or give one to a crystal that really has none."], "caution": "Some of these results are doubtful; see the notes after them.", "values": {"formation_energy_eV_per_atom": -1.455, "energy_above_hull_meV_per_atom": 18, "band_gap_eV": 1.17, "gap_is_direct": false, "least_direct_gap_eV": 1.34, "density_g_per_cm3": 2.97, "volume_Å3_per_atom": 29.75, "magnetic_order": "antiferromagnetic", "kind_of_order_is_decided_in_this_method": true, "net_moment_μB_per_formula_unit": 0.0, "dimensions_of_bonding": 3, "is_polar": false, "nearest_neighbours_Å": {"Cu–Cl": 2.26, "Cu–Br": 2.45, "K–Cl": 3.16}, "neighbours": {"K": "4 Cl at 3.16 Å and 4 Br at 3.38 Å [distorted KCl₄Br₄ cube]", "Cu": "2 Cl at 2.26 Å and 2 Br at 2.45 Å [CuCl₂Br₂ square]", "Br": "1 Cu at 2.45 Å and 4 K at 3.38 Å", "Cl": "1 Cu at 2.26 Å and 4 K at 3.16 Å"}, "lowest_mixture_of_other_formulas": [{"formula": "KCuCl3", "space_group": "P2_1/c", "share_of_atoms": 0.476, "formation_energy_eV_per_atom": -1.373, "structure_is_from": "the Materials Project"}, {"formula": "KBr", "space_group": "Fm-3m", "share_of_atoms": 0.286, "formation_energy_eV_per_atom": -1.979, "structure_is_from": "the Materials Project"}, {"formula": "KCuBr3", "space_group": "P2_1/c", "share_of_atoms": 0.238, "formation_energy_eV_per_atom": -1.066, "structure_is_by_analogy": true}], "energy_above_that_mixture_meV_per_atom": 18}, "structure": {"cell": {"a": 8.181, "b": 9.469, "c": 10.754}, "sites": [["K", "8f", 0.25, 0.25, 0.25], ["Cu", "4a", 0, 0, 0], ["Br", "8h", 0, 0.259, 0], ["Cl", "8i", 0, 0, 0.2099]], "relaxed_in": "r²SCAN+U+rVV10 (U = 3 eV on Cu)", "before_relaxation": {"source": "a calculated one from the Alexandria database", "space_group": "Fmmm", "cell": {"a": 8.517, "b": 9.91, "c": 10.904}, "sites": [["K", "8f", 0.25, 0.25, 0.25], ["Cu", "4a", 0, 0, 0], ["Br", "8h", 0, 0.249, 0], ["Cl", "8i", 0, 0, 0.2084]]}}, "notes_on_the_results": {"notes": ["Occupations of the d shells' natural orbitals, out of 1 for each spin, with U = 3 eV on Cu: Cu, majority 1.00 × 3, 0.99 × 2 and minority 1.00 × 3, 0.99, 0.54.", "The electrons with a U may settle in several states, and this is the lowest that a search found in this cell."]}, "run_times": {"relaxation_and_ground_state": ["The learned potential PET-MAD, first guess at the structure, which DFT may not use (7 atoms): 16 s on 4 vCPUs (AMD EPYC).", "r²SCAN+U+rVV10 single point, 10 runs: from 6 s (7 atoms, 4×4×4 k-mesh, light settings) to 35 s (7 atoms, 6×6×6 k-mesh, spin-polarised) on 4 vCPUs (Intel Xeon), summing to 3.2 min.", "r²SCAN+U+rVV10 single point, 2 runs (14 atoms, spin-polarised): 10 s (32 k-points, light settings) and 22 s (108 k-points) on 16 vCPUs (Intel Xeon).", "r²SCAN+U+rVV10 search for the lowest filling of the orbitals, 2 runs (spin-polarised, light settings): 23 s (7 atoms, 16 k-points) and 36 s (14 atoms, 8 k-points) on 4 vCPUs (Intel Xeon).", "r²SCAN+U+rVV10 relaxation (7 atoms, 105 k-points, spin-polarised, 7 steps): 15 s on 16 vCPUs (Intel Xeon).", "r²SCAN+U+rVV10 single point with band energies, 3 runs (14 atoms, 108 k-points, spin-polarised): from 20 s (bands at 10 k-points) to 25 s (bands at 25 k-points) on 16 vCPUs (Intel Xeon), summing to 69 s.", "Together these used 49 vCPU-minutes."]}}